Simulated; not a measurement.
{"title": "InCH₃(g) → InCH₃*, on AlAs(110)", "sort": "adsorption of a growth species", "process": "epitaxy on AlAs from the vapour, or its doping, pretreatment or contamination", "equation": "InCH₃(g) → InCH₃*", "surface": "AlAs(110): unreconstructed, and the face of cleavage rather than the usual one of growth. It is clean. In the equation, * marks a group on the surface.", "molecules": ["monomethylindium"], "series": [{"series": "adsorption of a growth species, as the reaction changes (crystal: AlAs; face: (110); cover: none)", "what_changes": "the reaction", "here": "InCH₃(g) → InCH₃*"}, {"series": "adsorption of a growth species, as the crystal changes (reaction: InCH₃(g) → InCH₃*; face: (110); cover: none)", "what_changes": "the crystal", "here": "AlAs"}, {"series": "adsorption of a growth species, as the face changes (reaction: InCH₃(g) → InCH₃*; crystal: AlAs; cover: none)", "what_changes": "the face", "here": "(110)"}], "method": {"slab": "The slab has 5 atomic layers, and was built at the bulk's r²SCAN+rVV10 lattice constants. Its lowest layer is held, as is the underside's ending of H. The top's reconstruction and cover were chosen, and weren't tested against others. For this record DFT relaxed all but the 24 held atoms of the slab's 72 (Al₃₀As₃₀H₁₂), in a periodic cell of 12.02 by 11.33 Å at 90° (1.36 nm²) that is 27.5 Å high. Any DFT that went into making the slab beforehand, as for its lattice constants, was done in our DFT code, another plane-wave PAW code.", "dft": "Plane-wave PAW DFT in VASP 6.6.1, with a cutoff of 500 eV, a 2×2 mesh of k-points shifted from Γ by 0.5 and 0.5 of a step, Gaussian smearing of 0.02 eV and a dipole correction. Each gas is one molecule in a box, at the same cutoff. The PAW datasets are VASP's Al, As_d, C_GW_new, H_GW and In_d, whose projectors are applied in real space on slabs. Structures were converged on r²SCAN+rVV10's own forces, to 0.03 eV/Å unless a doubt says otherwise, by our optimiser, in which a learned potential only chooses the next point. Each energy is then a single point from a fresh start, with its total moment held at a whole number. Where a closed shell on a slab had orbitals that polarise easily, or a narrow gap, a start with opposed moments was tried too, and a triplet if that won, if the gap was narrow or, in r²SCAN+rVV10, if one atom had filled and empty levels close together. A molecule with a small gap was tried at other total moments. Other methods began from r²SCAN+rVV10's moments, and on a slab kept an open shell's total. The lowest state is given, and that search can miss a lower one. The values in HSE06-D3(BJ), rev-vdW-DF2 and RPBE are such single points on r²SCAN+rVV10's structures, and not those methods' own minima or saddles. RPBE has no dispersion term, so can put a state that dispersion binds, as it does a large adsorbed molecule, far too high. Short launches in RPBE start each run, seed its spins, and print the charges of r²SCAN+rVV10's orbitals, which they then hold still. Their energies and forces, of which VASP can warn, aren't used.", "search": "Where a state's sites or forms were searched, that was done with the potential PET-MAD (PET-MAD-S 1.6, learned from r²SCAN without spin), with D3(BJ) added. DFT relaxed the lowest few, and its lowest is given, passing over any that were seen to have split or swapped atoms. A lower form may exist."}, "known_errors": ["This sort of step hasn't been checked against measurements. Where 17 of our saddles' energies from the gas were set against experiments, mostly for small molecules on silicon and metals, r²SCAN+rVV10 was off by 0.38 eV on average (70% of their mean size), and too low in 16. On the same structures the error was 0.30 eV (55%) in rev-vdW-DF2, 0.28 eV (51%) in RPBE. These checks, and any counts of repeated searches, are from calculations in our DFT code, another code. On our DFT code's structures for 81 cases, VASP's barriers and energies differed from that code's by a mean 0.016 eV in r²SCAN+rVV10 (1.4% of their mean size), by 0.009 eV or less in HSE06-D3(BJ) and RPBE (under 1%), and by 0.031 eV in rev-vdW-DF2 (3%). In the 38 quickest of 64 cases that were repeated whole, r²SCAN+rVV10's values differed by a median 0.013 eV (1%). But three of those searches ended with another path or site, and had values up to fourfold, or 1.5 eV, apart.", "In our DFT code, a finer k-mesh moved barriers and reaction energies by under 0.01 eV on average (under 1%), and by 0.17 eV at most.", "Energies are electronic ones, extrapolated to no smearing, with no zero-point, thermal or entropy terms and no spin–orbit coupling. They hold for this slab and coverage, and the slab's size wasn't varied for this case."], "values": [{"quantity": "adsorption energy", "definition": "The energy with the molecule in the lowest place that was found, less that of the surface and the molecule apart, so it's negative where it binds. No path from the gas was calculated.", "eV": {"r²SCAN+rVV10": -1.97, "HSE06-D3(BJ)": -2.05, "rev-vdW-DF2": -1.7, "RPBE": -1.15}, "agreement": "The slab's 3 methods with dispersion agree on the sign, and span 0.35 eV, or 18% of r²SCAN+rVV10's value. RPBE, without dispersion, has the same sign as r²SCAN+rVV10."}], "notes": ["HSE06-D3(BJ)'s exact exchange is on VASP's coarser grid (PRECFOCK = Fast). "], "states": {"about": "All of these are r²SCAN+rVV10's, unless a key names another method. An atom's number is its place in the cell, and a bonded neighbour is any atom within about 1.3 times the sum of the covalent radii, which at a saddle can be a mere contact. A slab's gap and edges are those of the whole thin slab at its k-points, surface states and underside included, so they aren't the material's own. Those points omit Γ, so they can overstate even the slab's gap, and serve only to compare states. Where a molecule has no bound empty level, its LUMO is a state of its box. The dipole is the whole cell's, and is positive where its positive end is on top. Bader's charges are from VASP's smooth valence density, in basins that critic2 found, and in tests lay up to 0.23 e from those of our DFT code (about 6% of Si's, and 10% of H's). ", "each": [{"state": "the surface", "formula": "Al₃₀As₃₀H₁₂", "forms_relaxed_by_dft": 1, "gap_eV": {"r²SCAN+rVV10": 1.85, "HSE06-D3(BJ)": 2.2}, "band_edges_from_the_vacuum_eV": {"r²SCAN+rVV10": {"highest_filled": -5.81, "lowest_empty": -3.96}, "HSE06-D3(BJ)": {"highest_filled": -6.0, "lowest_empty": -3.8}}, "dipole_e_Å": 0.06}, {"state": "InCH₃ in the gas", "formula": "InCH₃", "bonded_neighbours_Å": {"In1": "C2 2.24", "C2": "H4 1.10, H5 1.10, H3 1.10, In1 2.24"}, "bader_charges_e": {"In1": 0.51, "C2": -0.32}, "homo_lumo_gap_eV": {"r²SCAN+rVV10": 2.74, "HSE06-D3(BJ)": 3.21}}, {"state": "InCH₃ on the surface", "formula": "Al₃₀InAs₃₀CH₁₅", "forms_relaxed_by_dft": 2, "bonded_neighbours_Å": {"In73": "C74 2.17, Al2 2.73, As5 3.11, As4 3.11", "C74": "H77 1.09, H75 1.09, H76 1.09, In73 2.17"}, "bader_charges_e": {"In73": 0.39, "C74": -0.36}, "gap_eV": {"r²SCAN+rVV10": 1.81, "HSE06-D3(BJ)": 2.17}, "band_edges_from_the_vacuum_eV": {"r²SCAN+rVV10": {"highest_filled": -5.46, "lowest_empty": -3.66}, "HSE06-D3(BJ)": {"highest_filled": -5.66, "lowest_empty": -3.49}}, "dipole_e_Å": 0.27, "positions_Å": "Al2 4.00 -0.10 15.22; As4 2.05 3.98 15.44; As5 5.96 3.98 15.43; In73 4.01 2.05 16.90; C74 4.02 3.20 18.74; H75 3.13 2.95 19.32; H76 4.91 2.95 19.32; H77 4.01 4.27 18.52"}]}, "run_times": ["relaxations with the learned potential PET-MAD and D3(BJ) (77 atoms): 81 s on 8 vCPUs (Intel Xeon).", "r²SCAN+rVV10 relaxation in VASP, with the learned potential PET-MAD choosing the steps, 3 runs (72 to 77 atoms): 723 to 1,153 s each on 32 vCPUs (AMD EPYC).", "r²SCAN+rVV10 single point in VASP, after a rough start in RPBE, 3 runs (72 to 77 atoms): 345 to 1,130 s each on 32 vCPUs (AMD EPYC, Intel Xeon).", "rev-vdW-DF2 single point in VASP, after a rough start in RPBE, 2 runs (72 to 77 atoms): 521 to 792 s each on 32 vCPUs (AMD EPYC, Intel Xeon).", "RPBE single point in VASP, after a rough start in RPBE, 2 runs (72 to 77 atoms): 464 to 534 s each on 32 vCPUs (AMD EPYC).", "HSE06-D3(BJ) single point in VASP, after a rough start in RPBE, 2 runs (72 to 77 atoms): 2,466 to 2,567 s each on 32 vCPUs (AMD EPYC).", "r²SCAN+rVV10 relaxation of a molecule in VASP, with the learned potential PET-MAD choosing the steps (5 atoms): 297 s on 8 vCPUs (Intel Xeon).", "r²SCAN+rVV10 single point of a molecule in VASP, after a rough start in RPBE (5 atoms): 162 s on 8 vCPUs (AMD EPYC).", "rev-vdW-DF2 single point of a molecule in VASP, after a rough start in RPBE (5 atoms): 130 s on 8 vCPUs (AMD EPYC).", "RPBE single point of a molecule in VASP, after a rough start in RPBE (5 atoms): 64 s on 8 vCPUs (AMD EPYC).", "HSE06-D3(BJ) single point of a molecule in VASP, after a rough start in RPBE (5 atoms): 86 s on 8 vCPUs (AMD EPYC)."]}